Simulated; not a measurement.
{"formula": "Ta2RuPtSn2", "space_group": "I-42d", "property": "self-trapping of a carrier as a small polaron", "of": {"carrier": "hole"}, "method": {"name": "r²SCAN supercell at one k-point, searched from several distortions in PBEsol, with the carrier's self-interaction avoided by taking its energy from an orbital of the distorted, neutral cell and its forces from a run with a twentieth of it", "program": "VASP 6.6.1, with our DFT code for the permittivities", "known_error": "In 34 cases in oxides and halides, of which only three were free holes, it agreed with measurement on whether a carrier traps itself."}, "notes": ["The values leave out spin–orbit coupling.", "The remaining notes are on the crystal's structure and ground state.", "In an intermetallic compound, boride, carbide or silicide of a transition metal, the gap in r²SCAN can be too wide as well as too narrow."], "structure": {"cell": {"a": 6.205, "c": 12.374}, "sites": [["Ta", "8d", 0.2424, 0.25, 0.125], ["Ru", "4a", 0, 0, 0], ["Pt", "4b", 0, 0, 0.5], ["Sn", "8d", 0.7547, 0.25, 0.125]], "relaxed_in": "r²SCAN", "starting_structure": "a calculated one from the Open Quantum Materials Database"}, "values": {"trapping_energy_eV": 0.0}, "ground_state": {"method": "r²SCAN", "program": "our DFT code", "energy_above_hull_meV_per_atom": 0, "magnetic_order": "none"}, "notes_on_the_results": {"notes": ["The supercell has 60 atoms, and its images lie 11.6 Å apart. In that cell, at one mean-value k-point, away from Γ, VASP relaxed three starting distortions with PBEsol, in which none bound the hole, and then the likeliest of them with r²SCAN. In r²SCAN, at that k-point, the undistorted cell's highest filled orbital is 42% on Ru, 36% on Ta, 15% on Sn and 8% on Pt, counting only what lies within spheres about the atoms.", "No self-trapped hole was found. From the likeliest starting structure it spread too far to count as localised in both functionals, even when the forces that it exerts on the atoms were artificially increased. So the trapping energy is given as 0. A large polaron, wider than the cell, isn't ruled out.", "A starting distortion around a single atom was calculated for Ru, Ta and Sn, and for no other element. Much of the valence-band top lies on Ru."]}, "run_times": {"this_property": ["Our DFT code, r²SCAN single point (12 atoms, 36 k-points): 12 s on 4 vCPUs (Intel Xeon).", "Our DFT code, r²SCAN DFPT Γ-point phonons, permittivity and Born charges with their ground state (12 atoms, 5×5×5 k-mesh, further k-points of its own for the field's response): 80 s on 16 vCPUs (AMD EPYC)."]}}